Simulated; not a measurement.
{"property": "core-level binding energies and their shifts (XPS)", "surface": "bare Ru(0001)", "species": "GaEt3 (triethylgallium), after a reaction on the surface. It is split into C2H5Ga (bonded to the surface's Ru) and 2 × C2H5 (bonded to the surface's Ru). Within the adsorbate 2 Ga–C bonds opened.", "structure_from": "r²SCAN+rVV10 in our DFT code relaxed it, after a search with a learned potential. That search was for the whole adsorbate and met this product on the way, so other products may lie lower, and the barrier to it wasn't calculated. In that functional it lies at -3.59 eV from the clean slab and the free adsorbate.", "series": ["Core levels of the products of the adsorption of compounds of Ga on bare Ru(0001), changing the ligands", "Core levels of the products of the adsorption of GaEt3 on the close-packed faces of bare metals, changing the metal", "Core levels of the products of the adsorption of GaEt3 on the metals, nitrides and oxides that meet in selective deposition, changing the surface", "Core levels of the products of the adsorption of GaEt3 on Ru(0001), changing how the surface is ended"], "slab": "The slab was cut from the bulk crystal, with 4 atomic layers. The lowest 2 are held at the bulk's places. Here its cell has 64 Ru, Ga, 6 C and 15 H in all, on 1.01 nm², which makes 0.99 of the added species per nm².", "definition": "A binding energy is the energy that takes one electron out of that atom's core shell, with the other electrons relaxed and the nuclei held, as in the main line of an X-ray photoelectron spectrum (XPS). It counts from the Fermi level. For a shift from a gas, the clean face's work function is added. A shift is this line less the other, so that a positive one is a higher binding energy. Its initial-state part is the change in the depth of the shell's Kohn–Sham level without a hole, and its final-state part is the rest, which is negative where the hole is better screened. Satellites, multiplets and vibrations are left out.", "method": "Plane-wave PAW DFT in VASP 6.6.1, in r²SCAN, RPBE and PBEsol, all on that one structure, with a cutoff of 450 eV, real-space projectors, Gaussian smearing of 0.15 eV, a shifted 3×3 mesh, and the Coulomb kernel cut off across the vacuum. The PAW files are Ru, Ga_d, C and H. Each energy is the difference of two self-consistent total energies, with and without the hole (ΔSCF). The hole is spherical and has no spin, and the rest of the core is frozen. The runs have no spin. The electron goes to the Fermi level. Our own classical correction, for a charge and its mirror image with the calculated dipole, takes out the repulsion of the hole's periodic images. Charges are Bader's, from critic2, and count the hole's own. They're only a rough guide to a shift, since a hole makes its atom's basin swell, and the border between two atoms of one element moves easily. So a species' gain of Bader electrons overstates what the hole draws from the slab, most of all where its atom is bonded to the surface. A bond here is a distance within about 0.4 Å of the sum of two covalent radii.", "scale": "The calculation gives only differences, so each functional is made to match one measured line of each element, which no shift depends on: Ga 2p3/2 at 1116.4 eV from the Fermi level in gallium (as given by the X-Ray Data Booklet); C 1s at 290.84 eV in CH4 gas (as given by Wang and Chong, 2025); Ru 3d5/2 at 280 eV from the Fermi level in ruthenium (as given by the X-Ray Data Booklet).", "known_errors": "Our lab check was on faces of metals, clean and with atoms or small molecules. r²SCAN missed 19 measured shifts of the substrate's own top atoms by 0.07 eV on average, or 20% of their mean size (RPBE by 0.06 eV and PBEsol by 0.06 eV), and by 0.1 at most, and had the right sign in 15 of the 15 of 0.2 eV or more. It missed 34 binding energies by 0.20 eV on average, or 0.05% (RPBE by 0.26 eV and PBEsol by 0.27 eV), and by 0.7 at most. In a change of those from one species or surface to another it missed by 0.29 eV, or 23% of the changes' mean size. That met our own marks. It had no case like this one, with such a species on this sort of substrate, so these values' errors may be larger. The scale of Ga is set in a metallic crystal, and carries over to other materials less well. On such scales r²SCAN's binding energies of gases were off from measurements by -0.1 to +0.1 eV for Sn, -1.2 to -0.3 eV for Ti, -1.1 to -0.3 eV for Cr, +0.3 to +0.4 eV for Fe and +0.2 to +0.9 eV for Co (at most 0.3%), and no other element was tested. A distance between such a line and another element's has that error too, and shifts between like compounds should be surer. On the molecules by which we chose the PAW files, r²SCAN's shifts differed on average from those of all-electron PySCF, whose whole core relaxes, by 0.04 eV for Ga (2%; 4 molecules; 0.29 eV in the final-state part alone), 0.05 eV for C (1%; 10 molecules; 0.03 eV in the final-state part alone) and 0.34 eV for Ru (5%; 3 molecules; 0.07 eV in the final-state part alone). In tests on Al, Cu or Ru, a line moved by 0.02 eV on average and 0.07 at most with the holes twice as far apart, at the same coverage (6 holes, in PBEsol); by 0.01 eV on average and 0.02 at most with a finer k-mesh (6 holes, in PBEsol); by 0.04 eV on average and 0.14 at most with a cutoff of 600 eV and exact projectors (6 holes, in r²SCAN). At the top of a tall species the holes' distance moved one by 0.11 eV. No thicker slab of a metal was tested. No shift of a surface species from a free molecule was checked against measurements, and such a one also has the error of the face's vacuum level. The lines are for this coverage, and include the field of the species in the other cells. In three PBEsol tests outside metals, a quarter of the coverage moved a line by 0.14 to 0.37 eV, or 14 to 27% of the species' change to the vacuum level. A line also depends on its structure: bonds 0.02 Å shorter moved one molecule's Hf 4f by 0.22 eV.", "substrate": {"about": "Its own lines are of a hole in a supercell of 96 atoms of the bulk crystal, at the slab's calculated lattice. The scales' crystals have lattices of their own, so even a pure metal's line can differ a little from the one that sets its scale.", "binding_energy_eV": {"Ru 3d5/2": {"r²SCAN": 279.99, "RPBE": 280.0, "PBEsol": 279.99}}, "clean_face's_work_function_eV": {"r²SCAN": 5.05, "RPBE": 4.87, "PBEsol": 5.17}, "work_function_with_the_species_in_r²SCAN_eV": 3.96}, "lines": [{"line": "Ga 2p3/2", "atom": "Ga1", "which_is": "Ga in C2H5Ga, bonded to C, and to 3 Ru of the surface", "atoms_like_it_with_itself": 1, "bond_lengths_ang": {"C": [1.97], "surface Ru": [2.5, 2.54, 2.58]}, "height_over_the_clean_face's_outermost_heavy_atom_ang": 2.0, "binding_energy_eV": {"r²SCAN": 1115.92, "RPBE": 1115.97, "PBEsol": 1115.95}, "shifts": [{"from": "free GaEt3's Ga bonded to 3 C", "eV": {"r²SCAN": -1.79, "RPBE": -1.78, "PBEsol": -1.54}, "initial-state_part_in_r²SCAN_eV": 1.39, "final-state_part_in_r²SCAN_eV": -3.18}], "in_r²SCAN": {"bader_charge_without_and_with_the_hole_e": [0.6, 0.47], "species'_gain_of_bader_electrons_with_the_hole": 1.1, "correction_for_the_hole's_images_already_included_eV": 0.0}}, {"line": "C 1s", "atom": "C2", "which_is": "C in C2H5, bonded to 2 H and C, and to 3 Ru of the surface", "atoms_like_it_with_itself": 1, "bond_lengths_ang": {"H": [1.15, 1.15], "C": [1.54], "surface Ru": [2.18, 2.36, 2.39]}, "height_over_the_clean_face's_outermost_heavy_atom_ang": 1.7, "binding_energy_eV": {"r²SCAN": 284.46, "RPBE": 284.51, "PBEsol": 284.61}, "shifts": [{"from": "free GaEt3's C bonded to 2 H, C and Ga", "eV": {"r²SCAN": 0.02, "RPBE": -0.07, "PBEsol": 0.17}, "initial-state_part_in_r²SCAN_eV": 3.03, "final-state_part_in_r²SCAN_eV": -3.01}], "in_r²SCAN": {"bader_charge_without_and_with_the_hole_e": [-0.31, -1.06], "species'_gain_of_bader_electrons_with_the_hole": 0.77, "correction_for_the_hole's_images_already_included_eV": 0.0}}, {"line": "C 1s", "atom": "C3", "which_is": "C in C2H5, bonded to 2 H and C, and to 2 Ru of the surface", "atoms_like_it_with_itself": 1, "bond_lengths_ang": {"H": [1.1, 1.15], "C": [1.52], "surface Ru": [2.18, 2.37]}, "height_over_the_clean_face's_outermost_heavy_atom_ang": 1.9, "binding_energy_eV": {"r²SCAN": 284.05, "RPBE": 284.11, "PBEsol": 284.19}, "shifts": [{"from": "free GaEt3's C bonded to 2 H, C and Ga", "eV": {"r²SCAN": -0.39, "RPBE": -0.47, "PBEsol": -0.24}, "initial-state_part_in_r²SCAN_eV": 2.49, "final-state_part_in_r²SCAN_eV": -2.88}], "in_r²SCAN": {"bader_charge_without_and_with_the_hole_e": [-0.28, -1.08], "species'_gain_of_bader_electrons_with_the_hole": 0.77, "correction_for_the_hole's_images_already_included_eV": -0.01}}, {"line": "C 1s", "atom": "C4", "which_is": "C in C2H5Ga, bonded to 2 H, C and Ga", "atoms_like_it_with_itself": 1, "bond_lengths_ang": {"H": [1.09, 1.09], "C": [1.53], "Ga": [1.97]}, "height_over_the_clean_face's_outermost_heavy_atom_ang": 3.9, "binding_energy_eV": {"r²SCAN": 283.77, "RPBE": 283.87, "PBEsol": 283.88}, "shifts": [{"from": "free GaEt3's C bonded to 2 H, C and Ga", "eV": {"r²SCAN": -0.67, "RPBE": -0.71, "PBEsol": -0.55}, "initial-state_part_in_r²SCAN_eV": 1.42, "final-state_part_in_r²SCAN_eV": -2.09}], "in_r²SCAN": {"bader_charge_without_and_with_the_hole_e": [-0.33, -1.16], "species'_gain_of_bader_electrons_with_the_hole": 0.84, "correction_for_the_hole's_images_already_included_eV": -0.11}}, {"line": "C 1s", "atom": "C5", "which_is": "C in C2H5, bonded to 3 H and C", "atoms_like_it_with_itself": 2, "bond_lengths_ang": {"H": [1.09, 1.09, 1.1], "C": [1.54]}, "height_over_the_clean_face's_outermost_heavy_atom_ang": 3.0, "binding_energy_eV": {"r²SCAN": 284.66, "RPBE": 284.69, "PBEsol": 284.63}, "shifts": [{"from": "free GaEt3's C bonded to 3 H and C", "eV": {"r²SCAN": -0.61, "RPBE": -0.72, "PBEsol": -0.54}, "initial-state_part_in_r²SCAN_eV": 1.71, "final-state_part_in_r²SCAN_eV": -2.32}], "in_r²SCAN": {"bader_charge_without_and_with_the_hole_e": [0.0, -1.09], "species'_gain_of_bader_electrons_with_the_hole": 0.62, "range_of_the_like_atoms'_initial-state_shifts_from_this_one_eV": [0.0, 0.2], "correction_for_the_hole's_images_already_included_eV": -0.04}}, {"line": "C 1s", "atom": "C6", "which_is": "C in C2H5Ga, bonded to 3 H and C", "atoms_like_it_with_itself": 1, "bond_lengths_ang": {"H": [1.09, 1.09, 1.09], "C": [1.53]}, "height_over_the_clean_face's_outermost_heavy_atom_ang": 4.2, "doubt": "With a hole in every cell the work function is under 2 eV, so the species probably draws too many electrons. In one such test, putting the holes twice as far apart cut those by 30%, and the line by 0.11 eV. The hole draws much of an electron from the slab, although it lies over 4 Å above the surface. That state may be weak in a spectrum, whose main line would then lie higher.", "binding_energy_eV": {"r²SCAN": 284.73, "RPBE": 284.8, "PBEsol": 284.69}, "shifts": [{"from": "free GaEt3's C bonded to 3 H and C", "eV": {"r²SCAN": -0.55, "RPBE": -0.61, "PBEsol": -0.48}, "initial-state_part_in_r²SCAN_eV": 1.16, "final-state_part_in_r²SCAN_eV": -1.71}], "in_r²SCAN": {"bader_charge_without_and_with_the_hole_e": [-0.01, -1.09], "species'_gain_of_bader_electrons_with_the_hole": 0.71, "correction_for_the_hole's_images_already_included_eV": -0.16}}, {"line": "Ru 3d5/2", "atom": "Ru7", "which_is": "surface Ru bonded to H and 9 Ru, and to C of the species", "atoms_like_it_with_itself": 3, "bond_lengths_ang": {"H": [1.94], "Ru": "2.58 to 2.74", "species C": [2.36]}, "height_over_the_clean_face's_outermost_heavy_atom_ang": 0.0, "binding_energy_eV": {"r²SCAN": 279.76, "RPBE": 279.77, "PBEsol": 279.78}, "shifts": [{"from": "the substrate's own line", "eV": {"r²SCAN": -0.23, "RPBE": -0.22, "PBEsol": -0.21}, "initial-state_part_in_r²SCAN_eV": -0.19, "final-state_part_in_r²SCAN_eV": -0.04}], "in_r²SCAN": {"bader_charge_without_and_with_the_hole_e": [0.05, -0.23], "range_of_the_like_atoms'_initial-state_shifts_from_this_one_eV": [-0.11, 0.01], "correction_for_the_hole's_images_already_included_eV": 0.0}}, {"line": "Ru 3d5/2", "atom": "Ru8", "which_is": "surface Ru bonded to H and 9 Ru", "atoms_like_it_with_itself": 1, "bond_lengths_ang": {"H": [2.05], "Ru": "2.56 to 2.74"}, "height_over_the_clean_face's_outermost_heavy_atom_ang": 0.0, "binding_energy_eV": {"r²SCAN": 279.74, "RPBE": 279.74, "PBEsol": 279.77}, "shifts": [{"from": "the substrate's own line", "eV": {"r²SCAN": -0.26, "RPBE": -0.25, "PBEsol": -0.22}, "initial-state_part_in_r²SCAN_eV": -0.22, "final-state_part_in_r²SCAN_eV": -0.04}], "in_r²SCAN": {"bader_charge_without_and_with_the_hole_e": [0.05, -0.23], "correction_for_the_hole's_images_already_included_eV": 0.0}}, {"line": "Ru 3d5/2", "atom": "Ru9", "which_is": "surface Ru bonded to 9 Ru, and to C of the species", "atoms_like_it_with_itself": 2, "bond_lengths_ang": {"Ru": "2.59 to 2.76", "species C": [2.18]}, "height_over_the_clean_face's_outermost_heavy_atom_ang": 0.1, "binding_energy_eV": {"r²SCAN": 279.76, "RPBE": 279.77, "PBEsol": 279.78}, "shifts": [{"from": "the substrate's own line", "eV": {"r²SCAN": -0.23, "RPBE": -0.22, "PBEsol": -0.21}, "initial-state_part_in_r²SCAN_eV": -0.18, "final-state_part_in_r²SCAN_eV": -0.05}], "in_r²SCAN": {"bader_charge_without_and_with_the_hole_e": [0.11, -0.2], "correction_for_the_hole's_images_already_included_eV": 0.0}}, {"line": "Ru 3d5/2", "atom": "Ru10", "which_is": "surface Ru bonded to 9 Ru, and to Ga of the species", "atoms_like_it_with_itself": 3, "bond_lengths_ang": {"Ru": "2.58 to 2.81", "species Ga": [2.5]}, "height_over_the_clean_face's_outermost_heavy_atom_ang": 0.0, "binding_energy_eV": {"r²SCAN": 279.61, "RPBE": 279.61, "PBEsol": 279.62}, "shifts": [{"from": "the substrate's own line", "eV": {"r²SCAN": -0.39, "RPBE": -0.39, "PBEsol": -0.38}, "initial-state_part_in_r²SCAN_eV": -0.35, "final-state_part_in_r²SCAN_eV": -0.04}], "in_r²SCAN": {"bader_charge_without_and_with_the_hole_e": [-0.17, -0.44], "correction_for_the_hole's_images_already_included_eV": 0.0}}], "agreement_of_the_functionals": {"shifts_whose_sign_they_agree_on": 9, "shifts_whose_sign_they_disagree_on": 0, "other_shifts_within_0.1_eV_of_zero_in_one_or_more": 1, "their_mean_span": "0.13 eV, or 25% of the shifts' mean size"}, "clean_face's_top_atoms'_binding_energies_in_r²SCAN_eV": ["Ru bonded to 9 Ru, 0.0 Å deep: 279.65", "Ru bonded to 12 Ru, 2.0 Å deep: 280.16"], "structure": {"about": "In Å, with z along the outward normal. The atoms with lines are numbered, and the rest of the species and the slab's nearest atoms follow.", "cell_ang": [[10.788, 0.0, 0.0], [-5.394, 9.343, 0.0], [0.0, 0.0, 22.0]], "atoms": ["Ga1 0.00 0.00 0.00", "C2 -5.32 -0.02 -0.23", "C3 -3.06 2.89 -0.09", "C4 -0.21 -0.26 1.94", "C5 -4.56 -0.51 1.01", "C6 -0.57 -1.72 2.23", "Ru7 -6.77 -0.69 -1.96", "Ru8 -1.34 4.01 -1.97", "Ru9 -2.71 1.74 -1.91", "Ru10 1.37 -0.70 -1.96", "C -1.88 3.50 0.64", "H -2.20 4.11 1.50", "H -1.18 2.73 0.98", "H -1.25 4.23 0.06", "H -3.92 3.66 -0.04", "H -3.51 2.09 0.51", "H 0.21 -2.40 1.88", "H -0.70 -1.89 3.31", "H -1.50 -2.01 1.74", "H -0.98 0.42 2.30", "H 0.73 0.02 2.43", "H -4.54 -1.60 1.03", "H -3.53 -0.15 1.01", "H -5.05 -0.16 1.93", "H -5.49 1.11 -0.06", "H -6.39 -0.42 -0.08", "Ru -4.06 3.99 -1.95", "Ru -5.43 1.63 -1.97", "Ru -4.09 -0.65 -1.91", "Ru -1.44 -0.69 -1.98", "Ru -0.01 4.78 -4.02", "Ru 1.32 -2.24 -4.04", "Ru -6.76 -2.24 -4.02", "Ru -0.01 1.68 -1.96", "Ru -4.06 2.43 -4.01", "Ru -2.72 4.78 -4.02", "Ru 2.68 0.10 -4.04", "Ru -0.02 0.11 -4.01", "Ru -1.37 2.43 -4.03", "Ru 2.66 -2.98 -1.99", "Ru -5.39 0.10 -4.05", "Ru -0.03 -2.98 -1.97", "Ru -0.01 6.32 -1.99", "Ru 1.35 3.99 -1.98", "Ru -2.72 0.10 -4.07", "Ru 2.65 1.68 -1.99", "Ru 4.00 4.02 -1.98"]}, "run_times": ["the ground state of a slab in VASP, in PBEsol and then RPBE and then r²SCAN (86 atoms): 1,231 s on 16 vCPUs (AMD EPYC).", "a core hole of a slab in VASP, in PBEsol and then RPBE and then r²SCAN, 10 runs (86 atoms): 1,172 to 2,663 s each on 16 vCPUs (AMD EPYC, Intel Xeon)."]}